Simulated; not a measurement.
{"formula": "Zr2MnAl", "space_group": "P4/mmm", "property": "magnetocrystalline anisotropy and orbital moments", "method": {"name": "r²SCAN with spin–orbit coupling, in the projected form, by second variation, summed by tetrahedra", "program": "dft", "known_error": "On 20 ferromagnetic metals in our tests, given their measured structures and orders, it had the measured easy direction for 16 and the anisotropy constant within a factor of two for 10, but another order can reverse its sign. r²SCAN has no unique form for spins that can tilt. On 60 random magnets with small cells, in the DFT code but with smearing, older PAW data and coarser k-meshes, the spin–orbit part in its multicollinear form, which we trust less, differed from the projected form's by a median of 21%, and had the other sign for 6. In the projected form, second variation came within 10% of self-consistent runs for 56 of the 58 of those that had both."}, "notes": ["These values belong to the calculated collinear order, which may well not be the real one, and another order would have others.", "The anisotropy is for 0 K, and includes the dipolar energy. We haven't tested the orbital moments against measurements.", "The remaining notes are on the crystal's structure and ground state.", "r²SCAN can give a metal moments that are too large, or that the real one lacks, and can choose the wrong order."], "caution": "The crystal's structure or ground state is in some doubt; see the notes after the results.", "structure": {"cell": {"a": 3.085, "c": 8.046}, "sites": [["Zr", "2g", 0, 0, 0.2475], ["Mn", "1c", 0.5, 0.5, 0], ["Al", "1d", 0.5, 0.5, 0.5]], "relaxed_in": "r²SCAN", "starting_structure": "a calculated one from the Alexandria database"}, "values": {"anisotropy_constant_MJ_per_m3": -0.064, "anisotropy_energy_meV_per_magnetic_atom": -0.03, "easy_plane_at_right_angles_to": "c", "direction_is_clear_of_the_k_point_error": true, "orbital_moments_μB": {"spins along c": {"Zr": -0.014, "Mn": -0.003}, "spins along a": {"Zr": -0.009, "Mn": 0.002}}}, "ground_state": {"method": "r²SCAN", "program": "dft", "energy_above_hull_meV_per_atom": 103, "magnetic_order": "antiferromagnetic"}, "notes_on_the_results": {"notes": ["In the calculated order, spins are parallel out to 6.90 Å, and opposed in all of the Mn–Mn pairs at 8.05 Å and in all at 8.62 Å. The real crystal's pattern can be another.", "Spin–orbit coupling is added to the collinear state by second variation. In r²SCAN the spin moments within atomic spheres are Zr ±0.34, Mn ±3.75 μB. The magnetic atoms are taken to be those of Mn.", "The spins lie in the plane at right angles to c. Along c they cost 0.0304 meV per magnetic atom more, so K = −0.064 MJ/m³, to within about 0.014 from the k-points and how they are summed.", "In meV per magnetic atom, the energy along a less that along c is made of +0.123 from spin–orbit coupling in second variation with smearing, −0.008 from removing the smearing and −0.146 from the dipolar fields between the atoms (without a sample's shape). Half the change in each element's spin–orbit energy is Zr +0.157, Mn −0.039, Al +0.001. That splits what two elements cause together equally between them, and would add up to the first part if second order were exact.", "Orbital moments are means over a site's atoms, projected on orthogonalised (Löwdin) atomic orbitals, in second variation, and positive where parallel to the atom's spin.", "The dipolar part is summed over the spin density of the run without spin–orbit coupling. It leaves out each atom's field on itself, taking an atom to be all the points that lie nearest to it.", "In its projected form, r²SCAN sees the spin density only along the direction that is being tested, so a tilt of the spins away from that direction has no exchange field.", "The finest k-mesh has 2,304 points. The directions' energies are summed on it by tetrahedra, which have no smearing but converge more slowly with the k-mesh. The density, the spin and orbital moments and the elements' shares have a Gaussian smearing of 0.1 eV. The PAW data and the cutoff, of 528 eV, are the defaults of the DFT code.", "The remaining notes are on the crystal's structure and ground state.", "The crystal's relaxation moved far from the starting structure."]}, "run_times": {"this_property": ["r²SCAN single point (8 atoms, 288 k-points, spin-polarised): 14 s on 4 vCPUs (Intel Xeon).", "NumPy and SciPy, dipolar sum over the spin density: 4 s on 4 vCPUs (Intel Xeon).", "r²SCAN single point with force-theorem magnetic anisotropy, continued from the converged state (8 atoms, 288 k-points, 2,304-point k-mesh for the non-self-consistent bands, spin-polarised): 2.5 min on 4 vCPUs (Intel Xeon).", "Together these used 11 vCPU-minutes."]}}